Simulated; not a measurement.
{"formula": "PaRhIn5", "space_group": "P4/mmm", "property": "electric field gradients and quadrupole couplings", "method": {"name": "r²SCAN", "program": "dft", "known_error": "In our tests on 74 crystals, none a known magnet or with a U, 83 quadrupole couplings lay typically 10% from the measured ones, but small ones can be far off, and in four salts with nearly degenerate d orbitals Fe's Mössbauer splittings were mostly 1.6 to 3 times too large."}, "notes": ["The gradients are for atoms at rest. Vzz is the tensor's principal value of largest size. A coupling is the size of eQVzz/h, for the isotope's tabulated quadrupole moment Q (Stone, IAEA, INDC(NDS)-0833, 2021). A site's number counts its element's sites in the structure's order.", "Spin–orbit coupling is left out, which can move the gradients at and beside Pa and In. In our tests it moved some heavy elements' by next to nothing, and Bi's in Bi₂Se₃ by over half.", "The gradients are those of the magnetic state, whose order, uneven filling of the orbitals or slight distortion can give a site a gradient or an asymmetry that the structure's symmetry forbids. Where it makes a site's atoms differ, the largest is given. An NQR line leaves out the hyperfine field of that order, which would split it.", "The remaining notes are on the crystal's structure and ground state.", "Few compounds of Pa have been made, so a missing competing phase is likelier than usual.", "A partly filled 5f shell has several states in r²SCAN, and a calculation can end in one that is up to 0.1 eV per atom above the lowest, with another gap and another ranking of the magnetic orders. In our tests, r²SCAN's volumes for metals with moments on uranium, plutonium or americium ran from 6% too small to 15% too large.", "The ground state's moments on protactinium are the spins alone, without the orbital moments that spin–orbit coupling brings. The real moments on protactinium, and their order, may be quite different, and in many such metals they vanish.", "DFT can miss strong correlation in the 5f bands of protactinium, so the real states at the Fermi level may be quite different.", "r²SCAN can give a metal moments that are too large, or that the real one lacks, and can choose the wrong order."], "caution": "Some of these results are doubtful; see the notes after them.", "values": {"sites": {"Pa": {"Vzz_1e21_V_per_m2": null}, "Rh": {"Vzz_1e21_V_per_m2": -1.63, "asymmetry": 0.0}, "In1": {"Vzz_1e21_V_per_m2": 12.8, "asymmetry": 0.0, "Vzz_axis": "along c", "isotope": "115In", "quadrupole_coupling_size_MHz": 239, "highest_NQR_line_MHz": 39.9}, "In2": {"Vzz_1e21_V_per_m2": 22.9, "asymmetry": 0.33, "Vzz_axis": "at right angles to c", "isotope": "115In", "quadrupole_coupling_size_MHz": 428, "highest_NQR_line_MHz": 70.7}}}, "structure": {"cell": {"a": 4.661, "c": 7.434}, "sites": [["Pa", "1a", 0, 0, 0], ["Rh", "1b", 0, 0, 0.5], ["In", "1c", 0.5, 0.5, 0], ["In", "4i", 0, 0.5, 0.3022]], "relaxed_in": "r²SCAN", "starting_structure": "a calculated one from the Open Quantum Materials Database"}, "ground_state": {"method": "r²SCAN", "program": "dft", "energy_above_hull_meV_per_atom": 0, "magnetic_order": "antiferromagnetic"}, "notes_on_the_results": {"notes": ["In 10²¹ V/m², Vzz comes out as −3.66 (asymmetry 0.00) at Pa. That isn't given as a value, since the f shell may be partly filled, and this calculation can't be relied on for which of its orbitals are filled.", "By Löwdin's projections, In1's p orbital along the axis of Vzz holds 0.58 electrons, and the two across it 0.70 each on average; In2's p orbital along the axis of Vzz holds 0.48 electrons, and the two across it 0.73 each on average. These counts move charge from anions to cations, so they compare only between sites with like neighbours, and to about 0.03 electron. In our tests such counts followed large changes of a gradient, but not always those of about 10%.", "At Rh, a coarser mesh of k-points may change the gradient by up to a quarter, or by 0.04 × 10²¹ V/m² where it is small."]}, "run_times": {"this_property": ["r²SCAN single point with electric field gradients, 2 runs (14 atoms, spin-polarised): 22 s (288 k-points) and 53 s (588 k-points) on 16 vCPUs (Intel Xeon).", "r²SCAN single point (14 atoms, 288 k-points, spin-polarised): 31 s on 16 vCPUs (Intel Xeon).", "Together these used 28 vCPU-minutes."]}}